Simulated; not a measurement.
{"formula": "ZrNi2Sn2", "space_group": "P4/nmm", "property": "optical response and colour of a metal", "method": {"name": "r²SCAN", "program": "dft", "known_error": "In our tests on 21 metals, its reflectance near 633 nm missed the measured one by 4 percentage points in the median, but by 19 to 28 in copper, TiN and AuAl₂, and in an earlier test by 38 in VN."}, "notes": ["The spectrum is that of independent particles, without local fields or spin–orbit coupling. The free electrons' damping isn't calculated, but taken as 0.1 eV. The transitions between bands are smeared by 0.1 eV, and their lifetimes, which would smooth peaks and dips, are left out.", "A reflectance is a flat surface's at normal incidence, and the colour is that of its mirror reflection in daylight. They and ε are means over polarisations. The film is free-standing and has that mean ε, and the sunlight is AM1.5G. The sphere is far smaller than the wavelength, and a value for a range is a mean over photon energy.", "The lowest plasmon is taken as the first energy at which ε₁ rises through zero with an ε₂ under 2, or under 5 if that zero is sharp. The strongest peak of energy loss can lie far higher. Over 8 eV ε₁ often grazes zero, so the plasmon can be many eV wide, and another zero could have counted. Its energy hasn't been tested against measurement."], "values": {"unscreened_plasma_energy_of_free_electrons_eV": 3.86, "least_unscreened_plasma_energy_over_polarisations_eV": 3.65, "polarisation_of_plasmon_and_onset": "none, as they are those of the mean ε", "lowest_plasmon_eV": 15.64, "interband_onset_eV": null, "reflectance_percent": {"450 nm": 53, "550 nm": 52, "633 nm": 50, "650 nm": 50}, "permittivity_at_633_nm": {"ε1": 4.2, "ε2": 20}, "interband_ε2": {"0.5 eV": 50, "0.75 eV": 39, "1 eV": 26, "1.25 eV": 24, "1.5 eV": 22, "2 eV": 20, "3 eV": 14, "5 eV": 10}, "colour_CIELAB": {"L*": 77, "a*": -1, "b*": -1, "C*": 1}, "sunlight_absorbed_by_an_opaque_piece_percent": 45, "daylight_through_a_10_nm_film_percent": 22, "width_of_hyperbolic_range_eV": 0.0, "absorption_of_a_small_sphere_in_water_um2_per_um3": {"400 to 700 nm": 14, "700 to 1350 nm": 5.7}, "mean_interband_ε2_from_800_to_2500_nm": 31}, "structure": {"origin_choice": 2, "cell": {"a": 4.171, "c": 10.304}, "sites": [["Zr", "2c", 0.25, 0.25, 0.2232], ["Ni", "2a", 0.75, 0.25, 0], ["Ni", "2c", 0.25, 0.25, 0.637], ["Sn", "2b", 0.75, 0.25, 0.5], ["Sn", "2c", 0.25, 0.25, 0.8692]], "relaxed_in": "r²SCAN", "starting_structure": "a guess, made by putting other elements into a known structure and scaling its cell"}, "ground_state": {"method": "r²SCAN", "program": "dft", "energy_above_hull_meV_per_atom": 287, "magnetic_order": "none"}, "notes_on_the_results": {"notes": ["The free electrons' plasma energy is 3.86 eV (4.0 across c and 3.7 along c). The mean ε₁ first rises through zero at 1.11 eV, but with an ε₂ of 26 that is too damped to count as a plasmon. The lowest zero that is sharp, or has little loss, is the plasmon at 15.64 eV.", "The mean ε₂ of the transitions between bands is already over 1 at 0.3 eV, the lowest energy that is looked at, so no onset is given. A clear window, in which it stays under 1 just above the plasmon, is looked for only where the plasmon lies under 5 eV.", "At 633 nm, depending on the polarisation, it reflects 51% across c and 49% along c, a contrast of 2 points.", "The absorption of a small sphere of it in water has no strong, clear peak between 0.5 and 5 eV, but rises to 51 μm² per μm³ by 5 eV. The sphere's plasmon needs ε₁ near −3.5 and a small ε₂.", "From 4.16 eV to 4.63 eV, ε₁ is negative for one polarisation and positive for another, and that is the widest of several such stretches. But to count as hyperbolic it has to be larger in size than ε₂ in both, and no such range is 0.05 eV wide. Within that stretch it comes nearest at 4.29 eV, where ε is 1.5 + 11i across c and −1.8 + 13i along c."]}, "run_times": {"this_property": ["r²SCAN single point with independent-particle optics (10 atoms, 384 k-points, 192-point k-mesh for the optics, 161 bands, k·p interpolation between the k-points): 83 s on 4 vCPUs (AMD EPYC)."]}}